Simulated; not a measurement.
{"formula": "NbOI3", "space_group": "C2", "property": "Raman spectrum", "method": {"name": "harmonic modes at Γ, from force constants by displacements in r²SCAN+rVV10, and Born charges and Raman tensors by perturbation theory in r²SCAN, with Placzek's formula for a powder's areas at 532 nm and 300 K, off resonance", "program": "The DFT code, with our own scripts for the modes, their symmetries and their areas", "known_error": "In our tests on 40 insulators, half of 110 measured Raman lines were met within 1.4%, and nine in ten within 7%; the line of largest area was the one that is measured strongest in 8 of 10 crystals (whose spectra we took from memory), and no efficiency was set against a measured one."}, "notes": ["Strongest means of largest area. Widths aren't calculated, and a narrow line may stand taller.", "Only a few kinds of bond are examined in naming a mode's motion, so it may also stretch others.", "Stability away from Γ wasn't calculated.", "The values leave out spin–orbit coupling."], "caution": "Some of these results are doubtful; see the notes after them.", "values": {"lines_allowed_by_symmetry": 27, "strongest_line_cm-1": 65, "strongest_line_percent_of_area": 23, "strongest_line_efficiency_1e-9_per_cm_per_sr": 8600, "total_efficiency_1e-9_per_cm_per_sr": 37000, "lines": [{"frequency_cm-1": 34, "symmetry": "A", "area_percent_of_strongest": null, "kinetic_energy_and_motion": "I 71%, Nb 25%"}, {"frequency_cm-1": 36, "symmetry": "B", "area_percent_of_strongest": null, "kinetic_energy_and_motion": "I 83%"}, {"frequency_cm-1": 48, "symmetry": "A", "area_percent_of_strongest": null, "kinetic_energy_and_motion": "I 93%"}, {"frequency_cm-1": 52, "symmetry": "B", "area_percent_of_strongest": 1, "kinetic_energy_and_motion": "I 97%"}, {"frequency_cm-1": 56, "symmetry": "B", "area_percent_of_strongest": "<1", "kinetic_energy_and_motion": "I 97%"}, {"frequency_cm-1": 57, "symmetry": "A", "area_percent_of_strongest": "<1", "kinetic_energy_and_motion": "I 99%"}, {"frequency_cm-1": 58, "symmetry": "A", "area_percent_of_strongest": "<1", "kinetic_energy_and_motion": "I 99%"}, {"frequency_cm-1": 59, "symmetry": "B", "area_percent_of_strongest": 22, "kinetic_energy_and_motion": "I 100%"}, {"frequency_cm-1": 65, "symmetry": "A", "area_percent_of_strongest": 100, "kinetic_energy_and_motion": "I 94%"}, {"frequency_cm-1": 70, "symmetry": "A", "area_percent_of_strongest": 3, "kinetic_energy_and_motion": "I 69%, Nb 25%"}, {"frequency_cm-1": 71, "symmetry": "B", "area_percent_of_strongest": "<1", "kinetic_energy_and_motion": "I 90%"}, {"frequency_cm-1": 103, "symmetry": "B", "area_percent_of_strongest": 3, "kinetic_energy_and_motion": "Nb 69%, I 24%"}, {"frequency_cm-1": 104, "symmetry": "A", "area_percent_of_strongest": 59, "kinetic_energy_and_motion": "Nb 63%, I 31%"}, {"frequency_cm-1": 110, "symmetry": "B", "area_percent_of_strongest": "<1", "kinetic_energy_and_motion": "I 93%"}, {"frequency_cm-1": 112, "symmetry": "A", "area_percent_of_strongest": "<1", "kinetic_energy_and_motion": "I 97%"}, {"frequency_cm-1": 139, "symmetry": "A", "area_percent_of_strongest": 33, "kinetic_energy_and_motion": "I 86%"}, {"frequency_cm-1": 143, "symmetry": "B", "area_percent_of_strongest": "<1", "kinetic_energy_and_motion": "I 83%, Nb 15%"}, {"frequency_cm-1": 204, "symmetry": "B", "area_percent_of_strongest": 1, "kinetic_energy_and_motion": "Nb 51%, I 42%"}, {"frequency_cm-1": 207, "symmetry": "A", "area_percent_of_strongest": 15, "kinetic_energy_and_motion": "Nb 50%, I 42%"}, {"frequency_cm-1": 219, "symmetry": "A", "area_percent_of_strongest": 32, "kinetic_energy_and_motion": "Nb 39%, I 39%, O 22%"}, {"frequency_cm-1": 219, "symmetry": "B", "area_percent_of_strongest": 3, "kinetic_energy_and_motion": "Nb 44%, I 34%, O 22%"}, {"frequency_cm-1": 275, "symmetry": "B", "area_percent_of_strongest": 6, "kinetic_energy_and_motion": "O 86%"}, {"frequency_cm-1": 283, "symmetry": "A", "area_percent_of_strongest": 4, "kinetic_energy_and_motion": "O 85%"}, {"frequency_cm-1": 299, "symmetry": "A", "area_percent_of_strongest": 48, "kinetic_energy_and_motion": "O 70%, Nb 29%"}, {"frequency_cm-1": 304, "symmetry": "B", "area_percent_of_strongest": 1, "kinetic_energy_and_motion": "O 72%, Nb 27%"}, {"frequency_cm-1": 575, "symmetry": "B", "area_percent_of_strongest": 19, "kinetic_energy_and_motion": "O 90%; stretches Nb–O"}, {"frequency_cm-1": 576, "symmetry": "A", "area_percent_of_strongest": 75, "kinetic_energy_and_motion": "O 90%; stretches Nb–O"}], "optical_modes_by_where_symmetry_allows_them": {"Raman and infrared": "14A + 13B"}, "mean_electronic_permittivity": 6.5}, "structure": {"cell": {"a": 14.592, "b": 3.929, "c": 12.611, "beta": 120.01}, "sites": [["Nb", "4c", 0.1238, 0, 0.1963], ["O", "4c", 0.1176, 0.5421, 0.1869], ["I", "4c", 0.1048, 0.0567, 0.9548], ["I", "4c", 0.1082, 0.0491, 0.3974], ["I", "4c", 0.1671, 0.5501, 0.7093]], "relaxed_in": "r²SCAN+rVV10", "starting_structure": "a calculated one from the Materials Project"}, "ground_state": {"method": "r²SCAN+rVV10", "program": "dft", "energy_above_hull_meV_per_atom": 1, "magnetic_order": "none"}, "notes_on_the_results": {"notes": ["Its lines under 50 cm⁻¹ aren't counted among the strongest, in the shares or in the efficiencies. They lie close to the laser's own line, and their areas go nearly as the inverse square of an unsure frequency. As calculated, and in percent of the strongest line above 50 cm⁻¹, those areas are 19 at 34, 22 at 36 and 10 at 48 cm⁻¹.", "The line at 576 cm⁻¹ is 75% as strong as the strongest, so the calculation's error could make them change places.", "In the vibration at 65 cm⁻¹, with the largest move of an atom taken as 0.1 Å, the first-order changes of length include −0.01 to +0.02 Å for Nb–I (2.66 to 2.93 Å long, and changing most at 2.93).", "For the three strongest lines above 50 cm⁻¹, the sites with at least 15% of the kinetic energy are: I2 (72%) and I3 (19%) in the A line at 65 cm⁻¹; O (90%) in the A line at 576 cm⁻¹; Nb (63%) and I1 (15%) in the A line at 104 cm⁻¹. An element's sites are numbered in the structure's order.", "With a least direct gap of only 1.03 eV in r²SCAN+rVV10, the Raman strengths are rough, and in our test a gap of 1.2 eV gave ZnO the wrong strongest line. They grow fast as a gap narrows, so any error in the gap shows in them, and a laser of 2.33 eV that is near the real gap, or above it, gives other strengths, by resonance.", "Polar modes are given at their transverse frequencies, with only the Raman area that is scattered within about 15 cm⁻¹ of those. Their longitudinal and oblique waves scatter at other frequencies, up to 727 cm⁻¹, and are left out of the lines, the total and the shares.", "The remaining notes are on the crystal's structure and ground state.", "At its size, the gap in r²SCAN+rVV10 is typically 20 to 40% too narrow, by our tests, and can be under half the real one."]}, "run_times": {"this_property": ["r²SCAN+rVV10 finite-difference Γ-point phonons with their ground state (10 atoms, 108 k-points): 3.5 min on 16 vCPUs (AMD EPYC).", "r²SCAN DFPT permittivity and Born charges with their ground state (10 atoms, 108 k-points, further k-points of its own for the field's response): 50 s on 16 vCPUs (AMD EPYC).", "r²SCAN DFPT Raman tensors and χ⁽²⁾ with their ground state (10 atoms, 72 k-points, 243-point k-mesh for the density and further k-points of its own for the field's response): 2.4 min on 16 vCPUs (AMD EPYC).", "Together these used 1.8 vCPU-hours."]}}